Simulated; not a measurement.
{"formula": "Nd4GeO8", "space_group": "Pnma", "property": "Bader charges", "method": {"name": "r²SCAN, with Bader's analysis of the density", "program": "our DFT code", "known_error": "In our tests on ten compounds of lanthanides with 4f in the core, our DFT code's charge on the lanthanide was 0.03 to 0.08 e higher than VASP's, and no other element's differed by more."}, "notes": ["A Bader charge is not an oxidation state: in a salt it's usually smaller, and in an alloy it also counts how the atoms share the space.", "Our own script averages the atoms' charges, and gives any maximum of the density on a bond between two like atoms of a non-metal or metalloid to those atoms.", "The remaining notes are on the crystal's structure and ground state.", "A measured crystal that otherwise matches it is reported with a distortion to a lower symmetry, which the calculated one lacks.", "Nd is calculated as trivalent, with its 4f electrons held in the core, so their moment and levels are left out. Its PAW file is pslibrary's, regenerated with an added f projector that was set by agreement with VASP.", "The gap in r²SCAN is usually too narrow, but the 4f levels that are left out, above all Pr's and Tb's, can really lie inside a wide gap, and make the real one narrower still."], "values": {"mean_charges_e": {"Nd": 2.19, "Ge": 2.38, "O": -1.39}, "mean_basin_volumes_Å3": {"Nd": 16.8, "Ge": 8.2, "O": 14.9}}, "structure": {"cell": {"a": 18.045, "b": 7.49, "c": 5.763}, "sites": [["Nd", "4c", 0.014, 0.25, 0.0189], ["Nd", "4c", 0.2181, 0.25, 0.0432], ["Nd", "8d", 0.1029, 0.009, 0.5225], ["Ge", "4c", 0.3083, 0.25, 0.5103], ["O", "4c", 0.1162, 0.25, 0.2712], ["O", "4c", 0.1259, 0.25, 0.7786], ["O", "4c", 0.3382, 0.25, 0.8021], ["O", "4c", 0.3826, 0.25, 0.3072], ["O", "8d", 0.006, 0.5193, 0.2585], ["O", "8d", 0.2446, 0.5615, 0.9299]], "relaxed_in": "r²SCAN", "starting_structure": "a measured one from the Crystallography Open Database"}, "ground_state": {"method": "r²SCAN", "program": "our DFT code", "energy_above_hull_meV_per_atom": 0, "magnetic_order_without_4f_moments": "none"}, "notes_on_the_results": {"notes": ["The remaining notes are on the crystal's structure and ground state.", "The crystal's relaxation began in space group Pmc2_1 with 52 atoms in the primitive cell, and ended within 0.03 Å of the higher symmetry of space group Pnma."]}, "run_times": {"this_property": ["Our DFT code, r²SCAN single point with Bader charges (52 atoms, 60 k-points): 46 s on 16 vCPUs (AMD EPYC)."]}}